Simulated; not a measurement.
{"material": "Fm-3m ZrC(100) on P4/nmm ZrSiSe(001)", "family": "joints between two conductors", "design": {"substrate": "ZrSiSe", "film": "ZrC", "fit": 1}, "method": "One abrupt interface between two stoichiometric slabs in vacuum, at 0 K, with the film strained to the substrate. Indices are on the axes of each space group's standard setting. Each crystal was relaxed beforehand in r²SCAN+rVV10 in VASP. The learned potential PET-MAD ranked its faces and endings, and with D3 chose the arrangement, and but for magnetic metals and some other magnets set the film's thinning and inner displacements and each slab's far face, which DFT holds as they are. r²SCAN+rVV10 in our DFT code (PAW, 480 eV, dipole correction) relaxed up to 6 Å on each side of the interface, and the same atoms of each slab alone, for up to three pairs of endings. The values are those of the pair with the highest work of separation less the cost of its two cuts, which is the potential's less what the bare slabs gain in DFT.", "check_against_measurements": {"summary": "The works were compared with published values for 30 pairs. The 6 pairs of solid elements, whose values rest on estimated surface energies, were 0.27 J/m² off (root mean square), but the 24 of a metal on a carbide, nitride or boride, mostly measured as liquid drops and then raised by 28% (the median by which the solid metals' calculated surface energies exceed their liquids' measured surface tensions), were 1.3 J/m² too high on average, and their differences hardly beat predicting none (1.15 against 1.26 J/m²). The work functions of 41 faces, nearly all of elements, were 0.31 eV off, and 0.11 eV too low on average. Works between other compounds, and the distance, are unchecked. About a fifth of the library was added after this comparison: most of its magnets, ordered alloys and semimetals, every crystal of over 24 atoms, and those with Pr, Nd or a noble gas.", "properties": {"work of separation": {"bar": "missed, with an error in a change of 1.18 J/m², against a bar of 0.45 and 1.44 for predicting no change", "least_change_taken_as_resolved": "1.45 J/m²"}, "contact potential": {"bar": "missed, with an error in a change of 0.41 eV, against a bar of 0.30 and 0.82 for predicting no change", "least_change_taken_as_resolved": "0.45 eV"}}}, "warnings": ["Nothing tests how far the two crystals would react in time, or whether this interface could be grown. Other faces, endings or oxygen contents can give very different values."], "caution": "Some of these results are doubtful; see the notes after them.", "substrate": {"formula": "ZrSiSe", "space_group": "P4/nmm", "lattice_lengths_A": [3.61, 3.61, 8.538], "face": "(001)", "cells_in_the_ending": 1, "outer_planes_before_relaxing": "Se, Zr at 1.0 Å", "on_the_relaxed_bare_face": "each element's outermost atom lies at a depth of 0.0 Å for Se, 1.1 Å for Zr and 3.3 Å for Si", "bare_work_function_eV": 4.88}, "film": {"formula": "ZrC", "space_group": "Fm-3m", "lattice_lengths_A": [4.705, 4.705, 4.705], "face": "(100)", "cells_in_the_ending": 1, "outer_planes_before_relaxing": "ZrC, ZrC at 2.4 Å", "on_the_relaxed_bare_face": "each element's outermost atom lies at a depth of 0.0 Å for C and 0.0 Å for Zr", "note": "The lattice lengths are the unstrained crystal's, and the bare levels the strained film's.", "bare_work_function_eV": 3.82}, "fit": "5 cells of ZrC(100) on 4 of ZrSiSe(001), with [031] along [100], in 52.1 Å² and 98 atoms; the film is strained by −3.0% and −3.0% in the plane and +1.2% along its normal", "values": {"work_of_separation_J_per_m2": 0.63, "shortest_distance_across_A": 3.11, "contact_potential_eV": -1.06}, "standard_errors": {}, "definitions": {"work_of_separation_J_per_m2": "The energy to part the interface into two relaxed slabs, with the film still strained.", "shortest_distance_across_A": "The shortest distance between an atom of the substrate and one of the film.", "contact_potential_eV": "The film's work function less the substrate's, on the bare faces that join."}, "search": ["the learned potential PET-MAD, with D3's dispersion, relaxed 32 placings, and has a work of separation of 0.83 J/m² for this one", "ZrSiSe ends, before relaxing and in one cell of its face, in Se, Zr at 1.0 Å", "ZrC ends, before relaxing and in one cell of its face, in ZrC, ZrC at 2.4 Å"], "other_endings": [], "bonding": "shortest distance across 3.11 Å (Zr–Se, the film's atom first); contacts within 1.17 times their covalent radii and 0.7 Å of both atoms' shortest: Zr–Se 7.7 per nm² at 3.11–3.12 Å", "structure": {"cell_A": [[7.219, 0.0, 0.0], [0.0, 7.219, 0.0], [0.0, 0.0, 40.96]], "symbols": "Se Zr Si Si Zr Se Se Zr Si Si Zr Se Se Zr Si Si Zr Se Se Zr Si Si Zr Se Se Zr Si Si Zr Se Se Zr Si Si Zr Se Se Zr Si Si Zr Se Se Zr Si Si Zr Se Zr C Zr C Zr C Zr C Zr C Zr C Zr C Zr C Zr C Zr C Zr C Zr C Zr C Zr C Zr C Zr C Zr C Zr C Zr C Zr C Zr C Zr C Zr C Zr C Zr C", "substrate_atoms": 48, "positions_from_the_learned_potential_A": [[1.8, 0.0, 6.75], [7.22, 1.81, 7.88], [7.22, 0.0, 10.02], [1.8, 1.8, 10.02], [1.8, 0.0, 12.17], [0.0, 1.8, 13.21], [1.8, 0.0, 15.37], [0.0, 1.8, 16.41], [7.22, 0.0, 18.55], [1.8, 1.8, 18.55], [1.81, 7.22, 20.67], [7.17, 1.86, 21.8], [1.8, 3.61, 6.75], [7.22, 5.42, 7.88], [7.22, 3.61, 10.02], [1.8, 5.41, 10.02], [1.8, 3.61, 12.17], [0.0, 5.41, 13.21], [1.8, 3.61, 15.37], [0.0, 5.41, 16.41], [7.22, 3.61, 18.55], [1.81, 5.41, 18.55], [1.8, 3.61, 20.66], [0.05, 5.47, 21.79], [5.41, 0.0, 6.75], [3.61, 1.81, 7.88], [3.61, 0.0, 10.02], [5.41, 1.8, 10.02], [5.41, 0.0, 12.17], [3.61, 1.8, 13.21], [5.41, 0.0, 15.37], [3.61, 1.8, 16.41], [3.61, 7.21, 18.55], [5.41, 1.8, 18.55], [5.42, 7.22, 20.69], [3.56, 1.75, 21.8], [5.41, 3.61, 6.75], [3.61, 5.42, 7.88], [3.61, 3.61, 10.02], [5.41, 5.41, 10.02], [5.41, 3.61, 12.17], [3.61, 5.41, 13.21], [5.41, 3.61, 15.37], [3.61, 5.41, 16.41], [3.61, 3.6, 18.55], [5.42, 5.42, 18.55], [5.42, 3.61, 20.67], [3.66, 5.36, 21.79], [1.79, 3.64, 34.13], [1.07, 1.47, 34.21], [1.07, 1.47, 31.8], [1.79, 3.64, 31.84], [1.79, 3.64, 29.45], [1.07, 1.47, 29.45], [1.07, 1.46, 27.09], [1.79, 3.64, 27.07], [1.79, 3.64, 24.81], [1.1, 1.46, 24.78], [3.24, 0.75, 34.13], [2.52, 5.8, 34.21], [2.51, 5.8, 31.8], [3.24, 0.75, 31.84], [3.24, 0.75, 29.45], [2.52, 5.8, 29.45], [2.51, 5.81, 27.09], [3.24, 0.75, 27.06], [3.24, 0.77, 24.71], [2.49, 5.82, 24.78], [6.12, 2.19, 34.13], [5.4, 0.03, 34.21], [5.4, 0.03, 31.8], [6.12, 2.19, 31.84], [6.13, 2.19, 29.45], [5.4, 0.03, 29.45], [5.4, 0.03, 27.07], [6.13, 2.19, 27.05], [6.14, 2.19, 24.71], [5.41, 0.03, 24.72], [0.35, 6.52, 34.13], [6.85, 4.36, 34.21], [6.85, 4.36, 31.8], [0.35, 6.52, 31.84], [0.35, 6.52, 29.45], [6.85, 4.36, 29.45], [6.83, 4.36, 27.09], [0.34, 6.52, 27.05], [0.35, 6.51, 24.71], [6.84, 4.33, 24.78], [4.68, 5.08, 34.13], [3.96, 2.91, 34.21], [3.96, 2.92, 31.8], [4.68, 5.08, 31.84], [4.68, 5.08, 29.45], [3.96, 2.92, 29.45], [3.97, 2.91, 27.09], [4.68, 5.09, 27.05], [4.66, 5.08, 24.71], [3.97, 2.94, 24.78]], "relaxed_positions_A": [[1.8, 0.0, 6.75], [7.22, 1.81, 7.88], [7.22, 0.0, 10.02], [1.8, 1.8, 10.02], [1.8, 0.0, 12.17], [0.0, 1.8, 13.21], [1.8, 0.0, 15.37], [0.0, 1.8, 16.41], [7.22, 0.0, 18.56], [1.8, 1.8, 18.56], [1.8, 7.22, 20.7], [7.17, 1.86, 21.81], [1.8, 3.61, 6.75], [7.22, 5.42, 7.88], [7.22, 3.61, 10.02], [1.8, 5.41, 10.02], [1.8, 3.61, 12.17], [0.0, 5.41, 13.21], [1.8, 3.61, 15.37], [0.0, 5.41, 16.41], [7.22, 3.61, 18.56], [1.81, 5.42, 18.56], [1.8, 3.61, 20.68], [0.05, 5.46, 21.81], [5.41, 0.0, 6.75], [3.61, 1.81, 7.88], [3.61, 0.0, 10.02], [5.41, 1.8, 10.02], [5.41, 0.0, 12.17], [3.61, 1.8, 13.21], [5.41, 0.0, 15.37], [3.61, 1.8, 16.41], [3.61, 7.22, 18.56], [5.41, 1.8, 18.56], [5.41, 7.22, 20.71], [3.56, 1.76, 21.81], [5.41, 3.61, 6.75], [3.61, 5.42, 7.88], [3.61, 3.61, 10.02], [5.41, 5.41, 10.02], [5.41, 3.61, 12.17], [3.61, 5.41, 13.21], [5.41, 3.61, 15.37], [3.61, 5.41, 16.41], [3.61, 3.61, 18.56], [5.42, 5.42, 18.56], [5.41, 3.61, 20.7], [3.66, 5.36, 21.81], [1.79, 3.63, 34.16], [1.07, 1.47, 34.25], [1.07, 1.47, 31.83], [1.79, 3.63, 31.88], [1.79, 3.64, 29.49], [1.07, 1.47, 29.49], [1.07, 1.46, 27.11], [1.79, 3.64, 27.1], [1.79, 3.64, 24.84], [1.1, 1.46, 24.81], [3.24, 0.75, 34.16], [2.52, 5.8, 34.25], [2.51, 5.8, 31.83], [3.23, 0.75, 31.88], [3.24, 0.75, 29.49], [2.52, 5.8, 29.49], [2.52, 5.81, 27.11], [3.24, 0.75, 27.1], [3.24, 0.77, 24.74], [2.49, 5.81, 24.81], [6.12, 2.19, 34.16], [5.4, 0.02, 34.25], [5.4, 0.03, 31.83], [6.12, 2.19, 31.88], [6.12, 2.19, 29.49], [5.4, 0.03, 29.49], [5.4, 0.03, 27.1], [6.12, 2.19, 27.1], [6.14, 2.19, 24.74], [5.4, 0.02, 24.75], [0.35, 6.52, 34.16], [6.85, 4.36, 34.25], [6.84, 4.36, 31.83], [0.35, 6.52, 31.88], [0.35, 6.52, 29.49], [6.85, 4.36, 29.49], [6.84, 4.36, 27.11], [0.34, 6.52, 27.1], [0.35, 6.5, 24.74], [6.84, 4.33, 24.81], [4.68, 5.08, 34.16], [3.96, 2.91, 34.25], [3.96, 2.91, 31.83], [4.68, 5.08, 31.88], [4.68, 5.08, 29.49], [3.96, 2.91, 29.49], [3.97, 2.91, 27.11], [4.68, 5.08, 27.1], [4.66, 5.08, 24.74], [3.97, 2.94, 24.81]], "largest_force_eV_per_A": 0.038}, "notes_on_the_results": {"warnings": ["ZrSiSe has few states at its Fermi level, which its faces, strain or doping can therefore move, and it's calculated without spin–orbit coupling."]}, "run_times": ["structure search with the learned potential PET-MAD and D3 (98 atoms): 137 s on 16 vCPUs (AMD EPYC).", "r²SCAN+rVV10 relaxation of a slab in our DFT code, 3 runs (48 to 98 atoms): 34 to 107 s each on 16 vCPUs (Intel Xeon).", "r²SCAN+rVV10 single point of a slab in our DFT code (98 atoms): 203 s on 60 vCPUs (Intel Xeon).", "r²SCAN+rVV10 single point of a slab in our DFT code, 2 runs (48 to 50 atoms): 165 to 174 s each on 16 vCPUs (Intel Xeon)."]}